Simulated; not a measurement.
{"formula": "LuGaO3", "space_group": "P6_3cm", "property": "dielectric response", "method": {"name": "r²SCAN perturbation theory, at 0 K", "program": "dft", "known_error": "In our tests against measurements, in r²SCAN, electronic permittivities of main-group and closed-shell compounds were typically 4% too high (65 crystals), and static ones under 20 were 4% off (85, mostly measured at room temperature)."}, "notes": ["The indices and the reflectance, at normal incidence, hold well below the gap and above the vibrations, and the polarisability is by Clausius and Mossotti's relation. A single permittivity is a mean over directions, and the single index and the reflectance follow from the mean electronic permittivity. The principal indices are listed lowest first, and the birefringence is their spread.", "Tensors have x along a and y in the plane of a and b, and a Born tensor is that of the atom at its site's listed position, with a row for each direction of the field. An element's sites are numbered in the structure's order.", "The listed frequencies are harmonic, at Γ and transverse, with each degenerate set given once. Stability away from Γ wasn't calculated.", "The static permittivity is for a cell that keeps its shape, so it leaves out any part from a piezoelectric strain.", "The remaining notes are on the crystal's structure and ground state.", "The gap in r²SCAN is typically 20 to 30% too narrow, by our tests."], "values": {"static_permittivity": 12.1, "electronic_permittivity": 3.97, "ionic_permittivity": 8.16, "refractive_index": 1.99, "principal_refractive_indices": [1.989, 1.989, 1.996], "birefringence": 0.006, "reflectance_below_the_gap": 0.11, "electronic_polarisability_Å3_per_formula_unit": 7.0, "static_permittivity_tensor": [[12.2, 0, 0], [0, 12.2, 0], [0, 0, 12.0]], "electronic_permittivity_tensor": [[3.96, 0, 0], [0, 3.96, 0], [0, 0, 3.98]], "born_charges_e": [{"site": "Lu1", "mean": 3.64, "tensor": [[3.75, 0, 0], [0, 3.75, 0], [0, 0, 3.41]]}, {"site": "Lu2", "mean": 3.67, "tensor": [[3.83, 0.1, 0], [-0.1, 3.83, 0], [0, 0, 3.35]]}, {"site": "Ga", "mean": 3.09, "tensor": [[2.88, 0, -0.16], [0, 2.89, 0], [-0.07, 0, 3.5]]}, {"site": "O1", "mean": -2.17, "tensor": [[-2.23, 0, 0], [0, -2.23, 0], [0, 0, -2.03]]}, {"site": "O2", "mean": -2.16, "tensor": [[-2.25, -0.01, 0], [0.01, -2.25, 0], [0, 0, -1.97]]}, {"site": "O3", "mean": -2.3, "tensor": [[-2.23, 0, -0.18], [0, -2.3, 0], [-0.11, 0, -2.39]]}, {"site": "O4", "mean": -2.29, "tensor": [[-2.2, 0, -0.17], [0, -2.17, 0], [-0.09, 0, -2.49]]}], "infrared_active_frequencies_cm-1": [118, 129, 159, 166, 201, 222, 258, 261, 298, 328, 331, 389, 400, 421, 424, 465, 466, 509, 534, 600, 601, 635, 669], "permittivity_that_each_adds": [0.14, 0.02, 0.0, 0.0, 0.0, 1.01, 0.09, 0.02, 0.03, 2.15, 2.86, 0.0, 1.02, 0.09, 0.24, 0.11, 0.07, 0.04, 0.0, 0.26, 0.0, 0.0, 0.0], "other_optical_frequencies_cm-1": [76, 89, 90, 105, 117, 150, 157, 166, 202, 204, 255, 257, 259, 261, 264, 309, 336, 337, 342, 380, 398, 398, 402, 417, 448, 483, 493, 527, 534, 540, 545, 603, 634, 664, 720], "highest_polar_longitudinal_frequency_cm-1": 715}, "structure": {"cell": {"a": 5.933, "c": 11.615}, "sites": [["Lu", "2a", 0, 0, 0], ["Lu", "4b", "1/3", "2/3", 0.0426], ["Ga", "6c", 0.3342, 0, 0.2751], ["O", "2a", 0, 0, 0.2988], ["O", "4b", "1/3", "2/3", 0.2552], ["O", "6c", 0.3048, 0, 0.112], ["O", "6c", 0.3615, 0, 0.4369]], "relaxed_in": "r²SCAN", "starting_structure": "a calculated one from the Materials Project"}, "ground_state": {"method": "r²SCAN", "program": "dft", "energy_above_hull_meV_per_atom": 12, "magnetic_order": "none"}, "notes_on_the_results": {"notes": ["Of the 8.16 that the ions add to the mean permittivity, 2.86 comes from the vibration at 331 cm⁻¹ (kinetic energy 89% O), 2.15 from that at 328 cm⁻¹ (91% O) and 1.02 from that at 400 cm⁻¹ (56% O and 43% Ga). The lowest vibration that adds 0.1 or more is at 118 cm⁻¹ (97% Lu), and adds 0.14. The polar vibrations' mean frequency, weighted by what each adds and taken over inverse squares, is 301 cm⁻¹.", "The lowest optical vibration's kinetic energy is 91% Lu, and the highest one's 85% O and 15% Ga."]}, "run_times": {"this_property": ["r²SCAN DFPT Γ-point phonons, permittivity and Born charges with their ground state (30 atoms, 32 k-points, further k-points of its own for the field's response): 7 s on one H100 GPU."]}}